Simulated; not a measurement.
{"formula": "LiMnAlO4", "space_group": "Imma", "property": "relaxed structure and formation energy", "method": {"name": "r²SCAN+U (U = 1.7 eV on Mn)", "program": "dft", "known_error": "On oxides and halides with a U in our tests, it missed measured formation enthalpies by 0.03 eV per atom and volumes by 1% on average. Its competing phases and elements may have used any of our builds. Put on one zero, their energies agreed within 0.13 meV per atom in nine of ten, but about one magnetic run in fifty ended in another state."}, "notes": ["A learned potential took the relaxation's first steps, and DFT finished it. No distortion of lower symmetry was looked for, except any that an order of spins or orbitals brings, so the crystal may be unstable against one.", "The hull is built from a list of measured and predicted phases of these elements, in the same method. Most of those were relaxed by a learned potential and then loosely by DFT, which in a few left the potential's cell as it was.", "The energies of the metals with a U, and of O₂, F₂ and Cl₂, each have a shift that is fitted to measured formation enthalpies.", "A label such as O1 counts that element's sites, in the structure's order.", "The formation energy is relative to bcc Li, Mn's fitted energy, fcc Al and O₂'s fitted energy.", "Its gap is called direct or indirect in the zone of the magnetic cell, which is twice as large as the crystal's primitive cell and folds its bands.", "In our tests on oxides, the gap in r²SCAN with a U missed measured ones by 0.5 eV on average, and was about as often too wide as too narrow.", "r²SCAN+U can choose the wrong magnetic order, or give one to a crystal that really has none."], "structure": {"cell": {"a": 5.648, "b": 5.715, "c": 8.053}, "sites": [["Li", "4e", 0, 0.25, 0.6355], ["Mn", "4a", 0, 0, 0], ["Al", "4c", 0.25, 0.25, 0.25], ["O", "8h", 0, 0.0292, 0.2353], ["O", "8i", 0.2253, 0.25, 0.0117]], "relaxed_in": "r²SCAN+U (U = 1.7 eV on Mn)", "before_relaxation": {"source": "a guess, made by putting other elements into another crystal's structure, and relaxing or resizing it with learned potentials", "space_group": "Imma", "cell": {"a": 5.637, "b": 5.69, "c": 8.048}, "sites": [["Li", "4e", 0, 0.25, 0.635], ["Mn", "4a", 0, 0, 0], ["Al", "4c", 0.25, 0.25, 0.25], ["O", "8h", 0, 0.0287, 0.235], ["O", "8i", 0.2258, 0.25, 0.0118]]}}, "values": {"formation_energy_eV_per_atom": -2.584, "energy_above_hull_meV_per_atom": 0, "band_gap_eV": 2.69, "gap_is_direct": false, "least_direct_gap_eV": 2.89, "density_g_per_cm3": 3.91, "volume_Å3_per_atom": 9.28, "magnetic_order": "antiferromagnetic", "kind_of_order_is_decided_in_this_method": true, "net_moment_μB_per_formula_unit": 0.0, "dimensions_of_bonding": 3, "is_polar": false, "nearest_neighbours_Å": {"Al–O": 1.9, "Li–O": 1.9, "Mn–O": 1.9}, "neighbours": {"Li": "4 O (2 at 1.90 and 2 at 1.95 Å) [LiO₄ tetrahedron, angles 105 to 114°]", "Mn": "6 O (2 at 1.90 and 4 at 1.92 Å) [MnO₆ octahedron, angles 83 to 97°]", "Al": "6 O (4 at 1.90 and 2 at 1.92 Å) [AlO₆ octahedron, angles 83 to 97°]", "O1": "2 Al at 1.90 Å, 1 Mn at 1.90 Å and 1 Li at 1.90 Å", "O2": "2 Mn at 1.92 Å, 1 Al at 1.92 Å and 1 Li at 1.95 Å"}, "shortest_distances_of_other_pairs_Å": {"Al–Al": 2.82, "Mn–Al": 2.84, "Mn–Mn": 2.86, "Li–Mn": 3.26, "Li–Al": 3.32, "Li–Li": 3.37}, "lowest_mixture_of_other_formulas": [{"formula": "Li4Mn5O12", "space_group": "C2/c", "share_of_atoms": 0.6, "formation_energy_eV_per_atom": -2.07, "structure_is_from": "the Materials Project"}, {"formula": "LiAl5O8", "space_group": "P4_332", "share_of_atoms": 0.4, "formation_energy_eV_per_atom": -3.319, "structure_is_from": "the Materials Project"}], "energy_above_that_mixture_meV_per_atom": -15}, "notes_on_the_results": {"notes": ["Through its 4 O, Li shares corners with 6 Mn and 6 Al. Through its 6 O, Mn shares edges with 2 Mn and 4 Al, and corners with 6 Li. Through its 6 O, Al shares edges with 4 Mn and 2 Al, and corners with 6 Li.", "Learned potentials relaxed some other structures of this formula and put them higher, and DFT didn't calculate them, so one may still be lower. The nearest are in space groups Pnma and P4_322, and are estimated to lie about 45 and 60 meV per atom higher.", "The relaxed crystal is itself among the listed phases, one built by analogy with a form of LiMnFeO₄.", "Occupations of the d shells' natural orbitals, out of 1 for each spin, with U = 1.7 eV on Mn: Mn, majority 1.00 × 2, 0.99, 0.52, 0.49 and minority 0.33 × 2, 0.12, 0.10 × 2."]}, "run_times": {"relaxation_and_ground_state": ["The learned potential PET-OMat, first guess at the structure, which DFT may not use (14 atoms): 8 s on 4 vCPUs (Intel Xeon).", "r²SCAN+U single point, 11 runs (spin-polarised): from 6 s (14 atoms, 48 k-points, light settings) to 18 s (28 atoms, 24 k-points, light settings) on 4 vCPUs (AMD EPYC), summing to 1.7 min.", "r²SCAN+U single point, 2 runs (spin-polarised): 9 s (14 atoms, 300 k-points) and 11 s (28 atoms, 150 k-points) on 16 vCPUs (AMD EPYC).", "r²SCAN+U relaxation (14 atoms, 4×4×4 k-mesh, spin-polarised, 6 steps): 11 s on 16 vCPUs (AMD EPYC).", "r²SCAN+U single point (14 atoms, 48 k-points, light settings): 7 s on 4 vCPUs (AMD EPYC).", "r²SCAN+U single point with band energies, 3 runs (28 atoms, 150 k-points, spin-polarised): from 16 s (bands at 29 k-points) to 52 s (bands at 73 k-points) on 16 vCPUs, summing to 84 s.", "Together these used 38 vCPU-minutes."]}}